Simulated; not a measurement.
{"formula": "SeS2", "space_group": "C2", "property": "second-order optical susceptibility", "method": {"name": "r²SCAN perturbation theory to third order, for the electrons at low frequency with the ions held, on the structure from r²SCAN+rVV10", "program": "The DFT code, with our own scripts for the figures over directions", "known_error": "In our tests on CdTe, ZnGeP₂, GaAs and ZnO, whose gaps in r²SCAN are under 1.5 eV, the largest entries were 1.2, 1.2, 1.35 and 3.2 times those measured with infrared light (ZnO's by Zu et al., arXiv:2304.14532), and a smaller entry was far rougher."}, "notes": ["The response has local fields but no excitons, and keeps r²SCAN's own gap, which is about 1.7 eV on its k-mesh, though a mesh can miss the band edges.", "d is half of χ⁽²⁾, in Voigt's notation with x along a, y along b and z normal to both. Symmetry, and Kleinman's at low frequency, gives the entries that aren't listed, and all change sign in the inverted crystal.", "A powder's d is Kurtz and Perry's root mean square over orientations, which ignores phase matching. The largest d is a size, without its sign.", "A direction in square brackets is a lattice vector's.", "The remaining notes are on the crystal's structure and ground state.", "Another structure of this formula, one from Alexandria in space group P1, lies 19 meV per atom below the crystal.", "The gap in r²SCAN+rVV10 is typically 20 to 30% too narrow, by our tests."], "structure": {"cell": {"a": 5.325, "b": 7.829, "c": 4.545, "beta": 121.3}, "sites": [["Se", "2a", 0, 0, 0], ["S", "4c", 0.1609, 0.8219, 0.4402]], "relaxed_in": "r²SCAN+rVV10", "starting_structure": "a calculated one from the Alexandria database"}, "values": {"powder_d_pm_per_V": 10.5, "largest_d_with_pump_and_harmonic_polarised_alike_pm_per_V": 17.9, "light_polarised_for_that_d": "along [212]", "d_pm_per_V": {"d14": 10.8, "d23": 6.83, "d22": 5.3, "d16": -0.55}, "refractive_indices_for_light_polarised": {"at θ = 62° from z and φ = 0° from x": 2.002, "along b": 2.11, "at θ = 28° from z and φ = 180° from x": 3.063}, "miller_ratio_pm_per_V": 0.087}, "ground_state": {"method": "r²SCAN+rVV10", "program": "dft", "energy_above_hull_meV_per_atom": 65, "magnetic_order": "none"}, "notes_on_the_results": {"notes": ["Miller's ratio is the powder's d over the cube of the mean linear susceptibility. The run bounds its own numerical error at 0.01 pm/V in an entry of d."]}, "run_times": {"this_property": ["r²SCAN DFPT Raman tensors and χ⁽²⁾ with their ground state (3 atoms, 5×5×5 k-mesh, 10×10×10 k-mesh for the density and further k-points of its own for the field's response): 2.2 min on 16 vCPUs (AMD EPYC)."]}}